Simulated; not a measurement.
{"formula": "NiU3O10", "space_group": "P-1", "property": "magnetic ground state among collinear orders", "method": {"name": "r²SCAN+U (U = 2.4 eV on Ni and 1 eV on uranium)", "program": "dft", "known_error": "On oxides and halides with a U in our tests, it told rightly whether a magnet has a net moment or is an antiferromagnet in 158 of 184, missed measured ordered moments by 0.3 μB on average, and gave an order to 10 of 11 that really have none."}, "notes": ["The moments are spins alone, and a site's is that within a sphere whose radius is about 0.4 of its atom's shortest bond.", "A label such as U1 counts that element's sites, in the structure's order.", "The values with spin–orbit coupling rest on a further run, with no atom moved and the spins started along c. All the others leave it out.", "In our tests on oxides of divalent Mn or Ni, the gap in r²SCAN with a U was mostly too narrow, by up to 1.8 eV.", "With spin–orbit coupling a gap in r²SCAN+U is usually too narrow, so it needn't be nearer the real one than the gap without."], "caution": "Some of these results are doubtful; see the notes after them.", "structure": {"cell": {"a": 5.497, "b": 5.554, "c": 7.569, "alpha": 70.76, "beta": 70.64, "gamma": 73.11}, "sites": [["Ni", "1a", 0, 0, 0], ["U", "1b", 0, 0, 0.5], ["U", "2i", 0.4717, 0.5526, 0.2265], ["O", "2i", 0.0881, 0.9196, 0.2524], ["O", "2i", 0.2265, 0.3334, 0.3513], ["O", "2i", 0.2869, 0.2356, 0.8715], ["O", "2i", 0.3088, 0.69, 0.9628], ["O", "2i", 0.3212, 0.7153, 0.531]], "relaxed_in": "r²SCAN+U (U = 2.4 eV on Ni and 1 eV on uranium)", "starting_structure": "a calculated one from the Open Quantum Materials Database"}, "values": {"magnetic_order": "antiferromagnetic", "kind_of_order_is_decided_in_this_method": true, "net_moment_μB_per_formula_unit": 0.0, "site_moments_μB": {"Ni": [1.69, -1.69], "U1": [0.04, -0.04]}, "with_spin_orbit": {"sizes_of_spin_moments_μB": {"Ni": 1.69}}, "without_it_on_the_same_k_points": {"sizes_of_spin_moments_μB": {"Ni": 1.69}}, "list_of_orders": [{"order": "the ground state's order (spins opposed in all of the Ni–Ni pairs at 5.50 Å, none at 5.55 Å and none at 7.57 Å)", "energy_meV_per_magnetic_atom": -1.2}, {"order": "spins opposed in none of the Ni–Ni pairs at 5.50 Å, all at 5.55 Å and none at 7.57 Å", "energy_meV_per_magnetic_atom": -0.9}, {"order": "parallel spins", "energy_meV_per_magnetic_atom": 0}, {"order": "spins opposed in all of the Ni–Ni pairs at 5.50 Å, all at 5.55 Å and none at 7.57 Å", "energy_meV_per_magnetic_atom": 0.4}]}, "ground_state": {"method": "r²SCAN+U", "program": "dft", "energy_above_hull_meV_per_atom": 0}, "notes_on_the_results": {"notes": ["By their coarse meshes of k-points, the list's energies can be several meV off.", "Spins are opposed in all of the Ni–Ni pairs at 5.50 Å and in none at 5.55 Å. The spins form alternating (100) layers, 5.1 Å apart.", "This is the lowest state found from nine collinear starts. The list's distances and energies, per Ni, are from rougher runs with fewer k-points, on the structure relaxed from parallel spins. With the full k-points, and relaxed only where that promised a gain, this state lies 1.2 meV per Ni below parallel spins. Relaxing this order promised next to no gain, so its structure is the one to which the parallel start relaxed. The list leaves out further states, from +2.0 up."]}}